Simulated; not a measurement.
{"formula": "LaCuO2", "space_group": "R-3m", "property": "the optical frequencies, with the atoms that move in each", "method": {"name": "lattice dynamics at Γ, starting from the crystal as relaxed in BLYP", "program": "our DFT code", "run_in": "BLYP", "as_run": ["Our DFT code calculated the vibrations at Γ by perturbation theory in BLYP, for the relaxed crystal."], "in_general": "The harmonic frequencies at the zone centre of the primitive cell are calculated in the ground state's own method and magnetic order, for a metal or an insulator. They leave out the longitudinal shift, anharmonicity and the rest of the zone, so they can't show that a crystal is stable. Against 15 or more crystals' measurements, r²SCAN's and HSE06's highest frequency was typically 2 or 3% off, more if soft. Our DFT code gives the force constants, or VASP the forces on displaced atoms, from which our own scripts take them. The scripts impose the crystal's symmetry and the acoustic sum rule, and find the modes."}, "notes": ["Our DFT code calculated the vibrations at Γ by perturbation theory in BLYP, for the relaxed crystal."], "values": {"lowest_optical_vibration_at_Γ_in_cm⁻¹": 108, "highest_vibration_at_Γ_without_the_longitudinal_shift_in_cm⁻¹": 604}, "structure": {"cell": {"a": 3.911, "c": 17.25}, "sites": [["La", "3a", 0, 0, 0], ["Cu", "3b", 0, 0, 0.5], ["O", "6c", 0, 0, 0.3938]], "relaxed_in": "BLYP", "starting_structure": "a measured one from the Crystallography Open Database"}, "notes_on_the_results": {"notes": ["Optical vibrations at Γ in cm⁻¹, each with the element that has the largest share of its kinetic energy: 108 (×2, 66% Cu), 187 (43% Cu), 259 (×2, 86% O), 278 (×2, 100% O), 564 (70% O), 604 (100% O). In a polar crystal these are the transverse frequencies.", "Each element's frequency in cm⁻¹, if one of its atoms moved in every primitive cell, all in step, with the other atoms held, as a root mean square over sites and directions: La 103, Cu 213 and O 379. That leaves out the forces between an atom and its own copies, the nearest 3.9 Å away, so an atom that moved alone could be far faster. The root mean square of all the frequencies at Γ, with the three acoustic ones as zero, is 293 cm⁻¹."]}, "run_times": {"this_calculation": ["Our DFT code, BLYP DFPT Γ-point phonons with their ground state (4 atoms, 196 k-points): 14 s on 4 vCPUs (AMD EPYC)."]}}